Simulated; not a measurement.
{"formula": "CuO", "space_group": "I4/m", "property": "band gap", "method": {"name": "HSE06, without phonons or spin–orbit coupling", "program": "dft", "known_error": "In our tests on nine magnetic oxides of copper, HSE06's gap was always wider than the measured one, by 1.4 eV on average."}, "notes": ["Whether the gap is direct is judged in the zone of the magnetic cell, which is twice as large as the crystal's primitive cell and folds its bands.", "Excitations within a partly filled d shell can absorb light far below this gap.", "The remaining notes are on the crystal's structure and ground state.", "r²SCAN binds monovalent Cu in oxides too weakly against divalent Cu and the metal, by about 0.1 eV for each Cu atom in our test against measurement. So it makes Cu₂O unstable against CuO and Cu, though the real one is stable.", "r²SCAN can choose the wrong magnetic order, or give one to a crystal that really has none."], "caution": "The crystal's structure or ground state is in some doubt; see the notes after the results.", "structure": {"cell": {"a": 6.839, "c": 3.862}, "sites": [["Cu", "8h", 0.0994, 0.2873, 0], ["O", "8h", 0.1755, 0.6402, 0]], "relaxed_in": "r²SCAN", "starting_structure": "a calculated one from the Alexandria database"}, "values": {"band_gap_eV": 2.76, "gap_type": "indirect", "least_direct_gap_eV": 3.07, "sizes_of_the_largest_moments_within_atomic_spheres_μB": {"Cu": 0.71, "O": 0.13}}, "measured": ["Measured on CuO (C2/c): ordered moment 0.65 μB (for Cu).", "Measured on CuO (monoclinic, C2/c): ordered moment 0.6 μB (for Cu).", "Measured on CuO (phase not stated): ordered moment 0.68 μB (for Cu, very low temperature)."], "ground_state": {"method": "r²SCAN", "program": "dft", "energy_above_hull_meV_per_atom": 86, "band_gap_eV": 0.41, "magnetic_order": "antiferromagnetic"}, "notes_on_the_results": {"notes": ["The remaining notes are on the crystal's structure and ground state.", "The crystal lies 86 meV per atom above another structure of this formula, one from the Materials Project in space group C2/c. That structure was calculated in its measured magnetic order, which our search of orders doesn't reach.", "A non-collinear magnetic order, of which none was calculated, is likely to be lower.", "In its magnetic order, a distortion strains the crystal by up to 0.3% and shifts atoms by up to 0.02 Å, which is averaged out in the structure that is given."]}, "run_times": {"this_property": ["HSE06 single point with band energies (16 atoms, 48 k-points, bands at 6 k-points, spin-polarised): 71 s on 16 vCPUs (AMD EPYC)."]}}